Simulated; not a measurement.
{"formula": "Ti2Ni2AlSb", "space_group": "I-42d", "property": "orbital make-up of the electronic states", "method": {"name": "r²SCAN, with Löwdin's projections of the states", "program": "our DFT code", "known_error": "In our tests on 61 crystals, our DFT code and VASP agreed within 0.05 eV on a centre and 1 point on a share nine times in ten, but another choice of orbitals often changes a share by 10 to 60% of itself, and typically moves a centre by 0.1 eV, or by 0.3 for an early metal's d and 0.7 for a metal's p."}, "notes": ["Our DFT code projects the states on free atoms' orbitals, made orthogonal by Löwdin's method, and our own script averages over energy, so counts and shares are approximate.", "A shell's centre is the mean energy of the middle 80% of its filled states, over all its element's atoms, and its marks are the means around their 10% and 90% points. Its count includes its share of the bonds, so a formally empty shell has one too.", "Energies are from the valence-band top, and states are counted down to −12 eV, or −17 for Ti 3d, Al 3p, Sb 5s and Sb 5p. A shell may have gaps between its marks, so its centre is a mean and needn't be a level. Weight in a distant band can pull a mark far out, and the centre too.", "The shares of the highest filled and the lowest empty state are means over any states that are degenerate with them. Those within 0.3 eV can differ, since a flatter band nearby can outweigh that state.", "The rest of the states lies in shells that aren't named, such as most elements' outer s, or in no orbital, as between the atoms. Most metals' empty p shells aren't projected on, so their neighbours' counts and shares take in part of that weight.", "These states are calculated without spin–orbit coupling, which would split Sb 5p.", "The remaining notes are on the crystal's structure and ground state.", "In an intermetallic compound, boride, carbide or silicide of a transition metal, the gap in r²SCAN can be too wide as well as too narrow."], "values": {"filled_shells": {"Ti 3d": {"electrons_per_atom": 2.9, "centre_eV": -1.5, "lower_mark_eV": -4.2, "upper_mark_eV": -0.2}, "Ni 3d": {"electrons_per_atom": 8.8, "centre_eV": -2.2, "lower_mark_eV": -3.3, "upper_mark_eV": -1.3}, "Al 3p": {"electrons_per_atom": 2.6, "centre_eV": -1.92, "lower_mark_eV": -4.8, "upper_mark_eV": -0.2}, "Sb 5s": {"electrons_per_atom": 1.6, "centre_eV": -10.08, "lower_mark_eV": -10.9, "upper_mark_eV": -5.8}, "Sb 5p": {"electrons_per_atom": 3.8, "centre_eV": -3.48, "lower_mark_eV": -5.4, "upper_mark_eV": -0.8}}, "shares_within_0.3_eV_of_the_valence_band_top_percent": {"Ti 3d": 60, "Al 3p": 19, "Ni 3d": 11, "Sb 5p": 3, "the rest": 8}, "shares_within_0.3_eV_of_the_conduction_band_bottom_percent": {"Ti 3d": 52, "Ni 3d": 30, "Al 3p": 10, "Sb 5p": 5, "the rest": 3}, "shares_of_the_highest_filled_state_percent": {"Ti 3d": 84, "Al 3p": 6, "Ni 3d": 2, "Sb 5p": 1, "the rest": 8}, "shares_of_the_lowest_empty_state_percent": {"Ti 3d": 44, "Ni 3d": 37, "Al 3p": 12, "Sb 5p": 4, "the rest": 3}}, "structure": {"cell": {"a": 5.797, "c": 11.597}, "sites": [["Ti", "8c", 0, 0, 0.2432], ["Ni", "8d", 0.2422, 0.25, 0.125], ["Al", "4a", 0, 0, 0], ["Sb", "4b", 0, 0, 0.5]], "relaxed_in": "r²SCAN", "starting_structure": "a calculated one from the Open Quantum Materials Database"}, "ground_state": {"method": "r²SCAN", "program": "our DFT code", "energy_above_hull_meV_per_atom": 0, "magnetic_order": "none"}, "run_times": {"this_property": ["Our DFT code, r²SCAN single point with density of states (12 atoms, 6×6×6 k-mesh, 11×11×11 k-mesh for the density of states): 32 s on 16 vCPUs (AMD EPYC)."]}}